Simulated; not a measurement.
{"formula": "RaThSb2", "space_group": "R-3m", "property": "relaxed structure and formation energy", "method": {"name": "r²SCAN+rVV10", "program": "our DFT code", "known_error": "On compounds with a large volume per atom in our tests, it missed measured formation enthalpies by 0.06 eV per atom and volumes by 1.7% on average."}, "notes": ["A learned potential took the relaxation's first steps, and DFT finished it. No distortion of lower symmetry was looked for, except any that an order of spins or orbitals brings, so the crystal may be unstable against one.", "The values with spin–orbit coupling rest on a further run, with no atom moved. All the others leave it out. In our tests on ThN and ThTe, the coupling raised the formation energy by 0.01 eV per atom in our DFT code, but by 0.06 and 0.03 in VASP.", "The hull is built from a list of measured and predicted phases of these elements, in the same method. Most of those were relaxed by a learned potential and then loosely by DFT, which in a few left the potential's cell as it was.", "In our tests the cohesive energies of Th to Cm missed by up to 1 eV per atom.", "The formation energy is relative to bcc Ra, fcc Th and rhombohedral Sb.", "Our list of phases has no other structure of this formula, so none was compared.", "Nearly all the compounds of Ra from which the hull is built are copies of like elements' compounds, so a missing competing phase is likelier than usual.", "With spin–orbit coupling a gap in r²SCAN+rVV10 is usually too narrow, so it needn't be nearer the real one than the gap without."], "caution": "Some of these results are doubtful; see the notes after them.", "values": {"formation_energy_eV_per_atom": -1.18, "energy_above_hull_meV_per_atom": 0, "cohesive_energy_eV_per_atom": 4.58, "band_gap_eV": 0.34, "gap_is_direct": false, "least_direct_gap_eV": 0.71, "density_g_per_cm3": 7.46, "volume_Å3_per_atom": 39.02, "magnetic_order": "none", "formation_energy_with_spin_orbit_eV_per_atom": -1.188, "band_gap_with_spin_orbit_eV": 0.15, "least_direct_gap_with_spin_orbit_eV": 0.41, "dimensions_of_bonding": 3, "is_polar": false, "nearest_neighbours_Å": {"Th–Sb": 3.21, "Ra–Sb": 3.6}, "neighbours": {"Ra": "6 Sb at 3.60 Å [octahedron, angles 82 to 98°]", "Th": "6 Sb at 3.21 Å [octahedron, angles 86 to 94°]", "Sb": "3 Th at 3.21 Å and 3 Ra at 3.60 Å"}, "lowest_mixture_of_other_formulas": [{"formula": "Ra5Sb4", "space_group": "Cmce", "share_of_atoms": 0.45, "formation_energy_eV_per_atom": -1.175, "structure_is_by_analogy": true}, {"formula": "Th3Sb4", "space_group": "I-43d", "share_of_atoms": 0.35, "formation_energy_eV_per_atom": -1.115, "structure_is_from": "the Materials Project"}, {"formula": "ThSb", "space_group": "Fm-3m", "share_of_atoms": 0.2, "formation_energy_eV_per_atom": -1.085, "structure_is_from": "the Materials Project"}], "energy_above_that_mixture_meV_per_atom": -44}, "structure": {"cell": {"a": 4.709, "c": 24.386}, "sites": [["Ra", "3a", 0, 0, 0], ["Th", "3b", 0, 0, 0.5], ["Sb", "6c", 0, 0, 0.2368]], "relaxed_in": "r²SCAN+rVV10", "before_relaxation": {"source": "a guess, made by putting other elements into another crystal's structure, with its cell estimated from like compounds, by learned potentials and a fit to DFT's volumes", "space_group": "R-3m", "cell": {"a": 4.685, "c": 25.107}, "sites": [["Ra", "3a", 0, 0, 0], ["Th", "3b", 0, 0, 0.5], ["Sb", "6c", 0, 0, 0.2366]]}}, "notes_on_the_results": {"notes": ["With a gap as narrow as this crystal's, r²SCAN+rVV10 can put the wrong valley lowest, as it does in Ge.", "The relaxed crystal is itself among the listed phases, one built by analogy with a form of BaThSb₂.", "Radium and thorium have no stable isotopes, so this crystal is radioactive.", "No moments survive from a start with parallel spins.", "The band gap is indirect, from Γ to the zone-boundary point k = (0, 0.5, 1). The least direct gap lies at the zone-boundary point k = (0, 0.5, 1). Here k is in the reciprocal axes of the conventional cell.", "In r²SCAN+rVV10, a gap as narrow as this crystal's is often half the real one, or less."]}, "run_times": {"relaxation_and_ground_state": ["The learned potential PET-MAD, first guess at the structure, which DFT may not use (4 atoms): 13 s on 4 vCPUs (AMD EPYC).", "Our DFT code, r²SCAN+rVV10 single point, 5 runs (4 atoms): from 5 s (81 k-points, light settings) to 20 s (64 k-points, spin-polarised) on 4 vCPUs (AMD EPYC), summing to 56 s.", "Our DFT code, r²SCAN+rVV10 relaxation, 2 runs (4 atoms): 36 s (256 k-points, 4 steps) and 53 s (108 k-points, 8 steps) on 4 vCPUs (AMD EPYC).", "Our DFT code, r²SCAN+rVV10 single point with band energies, 2 runs (4 atoms, 196 k-points): 12 s (bands at 9 k-points) and 19 s (bands at 98 k-points) on 4 vCPUs (AMD EPYC).", "Our DFT code, r²SCAN+rVV10+SOC single point with band energies (4 atoms, 81 k-points, bands at 10 k-points): 37 s on 4 vCPUs (AMD EPYC).", "Our DFT code, r²SCAN+rVV10+SOC single point with band energies (4 atoms, 81 k-points, with a search for the band edges over many further k-points): 52 s on 16 vCPUs (AMD EPYC).", "Together these used 29 vCPU-minutes."]}}